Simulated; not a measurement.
{"formula": "C9H18CoN3OS2", "space_group": "P-1", "property": "Bader charges", "method": {"name": "r²SCAN+rVV10, with Bader's analysis of the density", "program": "our DFT code", "known_error": "In our tests on over 100 crystals, our DFT code's and VASP's mean charges of an element differed by 0.01 e in the median, and by about 0.3 e at most, in perchlorates, where our DFT code's match a calculation with all the electrons."}, "notes": ["Sites are numbered by element in the order of the structure's list, and are given only where an element's atoms differ by 0.05 e or more.", "A Bader charge is not an oxidation state: in a salt it's usually smaller, and in an alloy it also counts how the atoms share the space.", "Our own script averages the atoms' charges, and gives any maximum of the density on a bond between two like atoms of a non-metal or metalloid to those atoms."], "caution": "The crystal's structure or ground state is in some doubt; see the notes after the results.", "structure": {"cell": {"a": 7.278, "b": 7.967, "c": 11.624, "alpha": 99.47, "beta": 100.31, "gamma": 113.82}, "sites": [["N", "2i", 0.1012, 0.1692, 0.2972], ["N", "2i", 0.1816, 0.4208, 0.1793], ["N", "2i", 0.2792, 0.1288, 0.1119], ["H", "2i", -0.0115, 0.2289, 0.4459], ["H", "2i", 0.0354, 0.0683, 0.6331], ["H", "2i", 0.0395, 0.7965, 0.9691], ["H", "2i", 0.1093, 0.5951, 0.6806], ["H", "2i", 0.0929, 0.571, 0.4452], ["H", "2i", 0.0878, 0.9009, 0.2523], ["H", "2i", 0.109, 0.0188, 0.8654], ["H", "2i", 0.1464, 0.6735, 0.8822], ["H", "2i", 0.1224, 0.6494, 0.2487], ["H", "2i", 0.221, 0.9078, 0.7745], ["H", "2i", 0.1801, 0.5982, 0.0632], ["H", "2i", 0.2594, 0.3709, 0.4671], ["H", "2i", 0.2499, 0.4154, 0.0123], ["H", "2i", 0.308, 0.1338, 0.5159], ["H", "2i", 0.3194, 0.9296, 0.44], ["H", "2i", 0.3482, 0.6465, 0.3363], ["H", "2i", 0.4327, 0.2987, 0.9247], ["H", "2i", 0.4838, 0.2128, 0.7908], ["Co", "2i", 0.3544, 0.303, 0.246], ["C", "2i", 0.0343, 0.733, 0.8775], ["C", "2i", 0.0569, 0.4614, 0.3636], ["C", "2i", 0.0826, 0.8851, 0.8067], ["C", "2i", 0.1055, 0.3081, 0.4023], ["C", "2i", 0.102, 0.0005, 0.334], ["C", "2i", 0.1854, 0.5586, 0.2843], ["C", "2i", 0.2692, 0.522, 0.0916], ["C", "2i", 0.3039, 0.0566, 0.4275], ["C", "2i", 0.4972, 0.6583, 0.1475], ["O", "2i", 0.4004, 0.0799, 0.0804], ["S", "2i", 0.3698, 0.4575, 0.7695], ["S", "2i", 0.4762, 0.7936, 0.6243]], "relaxed_in": "r²SCAN+rVV10", "starting_structure": "a measured one from the Crystallography Open Database"}, "values": {"mean_charges_e": {"N": -0.67, "H": 0.04, "Co": 0.97, "C": 0.18, "O": -0.48, "S": -0.43}, "charges_of_unlike_sites_e": {"N1": -1.04, "N2": -1.05, "N3": 0.09, "C1": 0.29, "C2": 0.01, "C3": 0.29, "C4": 0.27, "C5": 0.32, "C6": 0.28, "C7": 0.33, "C8": -0.09, "C9": -0.08}, "mean_basin_volumes_Å3": {"N": 9.0, "H": 6.2, "Co": 9.5, "C": 7.8, "O": 16.9, "S": 28.5}}, "ground_state": {"method": "r²SCAN+rVV10", "program": "our DFT code", "energy_above_hull_meV_per_atom": 215, "magnetic_order": "none"}, "notes_on_the_results": {"notes": ["The remaining notes are on the crystal's structure and ground state.", "In our tests on crystals of molecules, so narrow a gap in r²SCAN+rVV10 was typically 40 to 50% narrower than HSE06's."]}, "run_times": {"this_property": ["Our DFT code, r²SCAN+rVV10 single point with Bader charges (68 atoms, 75 k-points): 48 s on 16 vCPUs (AMD EPYC)."]}}